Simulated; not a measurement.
{"formula": "K2U2TiSe6", "space_group": "C2/m", "property": "electric field gradients and quadrupole couplings", "method": {"name": "r²SCAN+rVV10", "program": "dft", "known_error": "In our tests on 74 crystals, none a known magnet or with a U, 83 quadrupole couplings lay typically 10% from the measured ones, but small ones can be far off, and in four salts with nearly degenerate d orbitals Fe's Mössbauer splittings were mostly 1.6 to 3 times too large."}, "notes": ["The gradients are for atoms at rest. Vzz is the tensor's principal value of largest size. A coupling is the size of eQVzz/h, for the isotope's tabulated quadrupole moment Q (Stone, IAEA, INDC(NDS)-0833, 2021). A site's number counts its element's sites in the structure's order.", "Spin–orbit coupling is left out, which can move the gradients at and beside U. In our tests it moved some heavy elements' by next to nothing, and Bi's in Bi₂Se₃ by over half.", "The gradients are those of the magnetic state, whose order, uneven filling of the orbitals or slight distortion can give a site a gradient or an asymmetry that the structure's symmetry forbids. Where it makes a site's atoms differ, the largest is given. An NQR line leaves out the hyperfine field of that order, which would split it.", "The remaining notes are on the crystal's structure and ground state.", "A partly filled 5f shell has several states in r²SCAN, and a calculation can end in one that is up to 0.1 eV per atom above the lowest, with another gap and another ranking of the magnetic orders.", "The ground state's moments on uranium are the spins alone, without the orbital moments that spin–orbit coupling brings. The real moments on uranium, and their order, may be quite different, or they may vanish.", "r²SCAN puts the filled 5f levels of uranium too high and the empty ones too low, which can close a gap, and then makes its magnetic order unreliable.", "Without a U, r²SCAN+rVV10 can turn an insulating sulfide or selenide with moments into a metal, as r²SCAN did GaV₄S₈ in our tests, though most such metals had no gap in HSE06 either.", "r²SCAN+rVV10 can give a metal moments that are too large, or that the real one lacks, and can choose the wrong order."], "caution": "Some of these results are doubtful; see the notes after them.", "structure": {"cell": {"a": 7.069, "b": 12.091, "c": 8.061, "beta": 107.34}, "sites": [["K", "4g", 0, 0.1706, 0], ["U", "4h", 0, 0.3332, 0.5], ["Ti", "2c", 0, 0, 0.5], ["Se", "4i", 0.2457, 0, 0.3007], ["Se", "8j", 0.228, 0.1576, 0.7016]], "relaxed_in": "r²SCAN+rVV10", "starting_structure": "a calculated one from the Alexandria database"}, "values": {"sites": {"K": {"Vzz_1e21_V_per_m2": -1.56, "asymmetry": 0.11, "isotope": "39K", "quadrupole_coupling_size_MHz": 2.27, "highest_NQR_line_MHz": 1.14}, "U": {"Vzz_1e21_V_per_m2": null}, "Ti": {"Vzz_1e21_V_per_m2": 1.29, "asymmetry": 0.15, "Vzz_axis": "at 62° to its shortest bond (to Se)", "isotope": "49Ti", "quadrupole_coupling_size_MHz": 7.7, "highest_NQR_line_MHz": 1.65}, "Se1": {"Vzz_1e21_V_per_m2": 5.29, "asymmetry": 0.12}, "Se2": {"Vzz_1e21_V_per_m2": 5.84, "asymmetry": 0.23}}}, "ground_state": {"method": "r²SCAN+rVV10", "program": "dft", "energy_above_hull_meV_per_atom": 33, "magnetic_order": "ferromagnetic", "kind_of_order_is_decided_in_this_method": false}, "notes_on_the_results": {"notes": ["In 10²¹ V/m², Vzz comes out as +7.03 (asymmetry 0.08) at U. That isn't given as a value, since the f shell may be partly filled, and this calculation can't be relied on for which of its orbitals are filled.", "At Ti, a coarser mesh of k-points changes the gradient by 6%.", "At K, Se1 and Se2, a coarser mesh of k-points may change the gradient by up to a quarter, or by 0.04 × 10²¹ V/m² where it is small.", "The remaining notes are on the crystal's structure and ground state.", "The magnetic order is undecided, since the lowest states are too close to rank with confidence."]}, "run_times": {"this_property": ["r²SCAN+rVV10 single point with electric field gradients, 2 runs (11 atoms, spin-polarised): 2.7 min (567 k-points) and 4.3 min (294 k-points) on 16 vCPUs."]}}